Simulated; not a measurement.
{"material": "amorphous Al₂O₃ on monolayer MoS₂", "family": "amorphous insulators on monolayer channels", "design": {"channel": "MoS2", "host": "Al", "guest": "Al", "share": 0.4, "nitrogen": 0}, "what": "one periodic stack of amorphous Al₂O₃ and monolayer MoS₂, with two interfaces", "formula": "Al54Mo12H8O85S24", "method": "A stack is periodic, with one perfect trigonal prismatic sheet of 12 formula units between the two faces of a film of the insulator. The film was melted and quenched alone by the learned potential PET-MAD, with every mass set to 25 u, and four hydrogens on each face, which extra anions balance (two H₂O in an oxide). Restraints kept it within 21 Å, the anions apart, and each hydrogen on an anion near its face. That potential, with D3's dispersion, laid the sheet on the film and set the stack's height. Then r²SCAN+rVV10 relaxed its atoms for up to about eight steps at Γ, and r²SCAN at one other k-point lined up the sheet and the film's middle by the potentials at their atoms. The insulator's edges are medians over 6 cells of the glass alone, which PET-MAD quenched and r²SCAN relaxed. They are from PBE0 with 1/ε∞ of exact exchange, in one snapshot of PET-MAD's zero-point and 300 K vibrations. The sheet is cut from the 2H crystal, as r²SCAN+rVV10 relaxes that. Its edges are the free sheet's in HSE06, each moved as spin–orbit coupling moves r²SCAN's. The code is our DFT code, but for the crystal, the spin–orbit shifts and the glass's ε∞, which are VASP's.", "check_against_measurements": {"summary": "This method failed its check, against 20 barriers for holes by photoemission on MoS₂ and WS₂ of one or more layers. A change of insulator was 1.31 eV off (root mean square), where 0.5 was allowed and predicting no change gives 1.28. The values were 1.0 eV off, and the worst, one each of TiO₂ and ZnO, 2.5 eV. Three changes of channel on silica were 0.95 eV off, against 0.57. Six conduction edges by internal photoemission were from 0.4 eV too low to 1.4 eV too high. These figures are from before hydrogen was tethered to the anions in the melt. The channel's gap, which the barrier for electrons subtracts, is unchecked, as are the density, the permittivity and the bonds.", "properties": {}}, "caveats": ["The barriers rest on the dipoles of the film's faces, which the potential and the assumed amount of hydrogen set, and the standard errors leave that out. The potential feels no long-range field, and nothing keeps a film unpolarised. So a stack's barriers are for the film's middle, between faces whose own can differ by 2 eV. An insulator that is grown on a sheet may meet it quite differently, and its screening of the sheet's gap isn't included.", "A stack has a gap if r²SCAN gives it over 0.3 eV at its one k-point. The others are averaged in, and the mean is unsound if they are the majority.", "By our own rule, a cell is partly crystallised if its cations' strongest Bragg peak is over half a perfect crystal's. Glassy ones have 0.15 to 0.4 of it, and some lie between.", "The hybrid's gaps of these glasses can miss those of real films by about 2 eV either way. Silica's is 9.9 eV against a measured 8.9 (Afanas'ev and Stesmans, 2000).", "The quick quench leaves defects in some films, such as molecules of water, or silicon with under four anions."], "against_photoemission": "In this design's mean, the insulator's conduction edge over the channel's valence edge is 0.23 eV above one group's measured value, and the barrier for holes is 0.39 eV below one group's measured value. In this design's estimate for four sheets, against channels of more than one layer, the barrier for holes is 0.30 eV above the median of 2 series of measurements (whose values span 0.0 eV).", "this_stack": {"electron_barrier_ev": 1.797, "hole_barrier_ev": 3.364, "r2scan_gap_at_one_k_point_ev": 2.114}, "mean_of_all_stacks": {"electron_barrier_ev": 2.238, "hole_barrier_ev": 2.924, "percent_with_a_gap": 100.0}, "partly_crystallised": false, "strongest_bragg_peak_of_the_cations": 0.28, "closest_pair_across_without_hydrogen": {"atoms": "S–O", "angstrom": 2.85}, "hydrogens_on_no_anion": 0, "quench_ps": 14.4, "structure_from_learned_potential": {"lattice_angstrom": [[11.0, 0.0, 0.0], [-5.5, 9.526, 0.0], [0.0, 0.0, 27.173]], "sites_fractional": [["Mo", 0.1494, 0.6733, 0.0572], ["S", 0.8143, 0.3393, 0.0009], ["S", 0.8151, 0.3392, 0.1148], ["Mo", 0.3155, 0.0058, 0.0563], ["S", 0.9823, 0.672, 0.0003], ["S", 0.9833, 0.6732, 0.1146], ["Mo", 0.1481, 0.1729, 0.0568], ["S", 0.816, 0.8395, 1.0], ["S", 0.8159, 0.8393, 0.1144], ["Mo", 0.3158, 0.5068, 0.0568], ["S", 0.9812, 0.1729, 0.9998], ["S", 0.982, 0.1725, 0.1143], ["Mo", 0.4827, 0.8395, 0.0567], ["S", 0.1482, 0.5062, 0.0], ["S", 0.1492, 0.507, 0.1144], ["Mo", 0.4825, 0.3404, 0.0561], ["S", 0.1477, 0.0056, 0.9997], ["S", 0.1494, 0.0069, 0.1139], ["Mo", 0.6501, 0.673, 0.0571], ["S", 0.3148, 0.3399, 0.9993], ["S", 0.316, 0.3402, 0.1137], ["Mo", 0.8157, 0.0053, 0.057], ["S", 0.4835, 0.6731, 0.9998], ["S", 0.4831, 0.6734, 0.1139], ["Mo", 0.6483, 0.1722, 0.0573], ["S", 0.316, 0.8387, 0.9995], ["S", 0.3169, 0.841, 0.1138], ["Mo", 0.8158, 0.5063, 0.0576], ["S", 0.4829, 0.1729, 0.999], ["S", 0.48, 0.1739, 0.1129], ["Mo", 0.9816, 0.8385, 0.0573], ["S", 0.651, 0.5074, 0.9997], ["S", 0.6484, 0.5056, 0.1142], ["Mo", 0.9815, 0.3392, 0.0574], ["S", 0.6496, 0.0061, 0.9998], ["S", 0.6491, 0.0051, 0.1139], ["Al", 0.5482, 0.1381, 0.2642], ["O", 0.1598, 0.6117, 0.6634], ["Al", 0.4946, 0.1219, 0.6004], ["O", 0.6707, 0.8706, 0.588], ["O", 0.3459, 0.6902, 0.5598], ["Al", 0.5906, 0.0843, 0.4126], ["O", 0.9985, 0.404, 0.7652], ["O", 0.8398, 0.9812, 0.7862], ["Al", 0.8456, 0.0857, 0.8382], ["Al", 0.7671, 0.3009, 0.3293], ["Al", 0.1173, 0.0787, 0.4617], ["Al", 0.2983, 0.3286, 0.3692], ["Al", 0.7648, 0.5834, 0.8416], ["O", 0.4422, 0.7907, 0.6575], ["Al", 0.1088, 0.9812, 0.3564], ["O", 0.4407, 0.1414, 0.6645], ["O", 0.3587, 0.595, 0.2292], ["Al", 0.6413, 0.1339, 0.7759], ["Al", 0.0815, 0.1456, 0.6651], ["O", 0.9059, 0.6596, 0.3527], ["Al", 0.7545, 0.8844, 0.4477], ["O", 0.1018, 0.4189, 0.5828], ["O", 0.0163, 0.208, 0.844], ["O", 0.9389, 0.4331, 0.3419], ["O", 0.9767, 0.3032, 0.4333], ["Al", 0.686, 0.8049, 0.8024], ["O", 0.9143, 0.5448, 0.8251], ["O", 0.1676, 0.0902, 0.7068], ["O", 0.6853, 0.7591, 0.4951], ["O", 0.9039, 0.3784, 0.6648], ["O", 0.229, 0.7365, 0.7921], ["O", 0.3724, 0.5939, 0.7411], ["O", 0.5369, 0.4534, 0.4653], ["O", 0.2728, 0.5039, 0.4798], ["O", 0.627, 0.8324, 0.7392], ["Al", 0.5429, 0.4117, 0.3136], ["O", 0.9121, 0.3645, 0.8998], ["O", 0.171, 0.9863, 0.4198], ["Al", 0.9513, 0.373, 0.5434], ["O", 0.2075, 0.1592, 0.3361], ["Al", 0.5858, 0.3345, 0.4223], ["Al", 0.9676, 0.6151, 0.5278], ["Al", 0.2574, 0.506, 0.5454], ["Al", 0.758, 0.7284, 0.5473], ["O", 0.7648, 0.4946, 0.4274], ["O", 0.8802, 0.474, 0.5727], ["Al", 0.8036, 0.7468, 0.3537], ["O", 0.7375, 0.916, 0.8675], ["O", 0.2138, 0.3099, 0.768], ["O", 0.3223, 0.872, 0.4794], ["O", 0.3071, 0.3683, 0.5435], ["O", 0.4171, 0.3184, 0.7291], ["O", 0.4237, 0.9555, 0.2784], ["Al", 0.1347, 0.5119, 0.3456], ["Al", 0.314, 0.9226, 0.7758], ["O", 0.6882, 0.1508, 0.297], ["Al", 0.7992, 0.3624, 0.8556], ["O", 0.1754, 0.8877, 0.3222], ["O", 0.1934, 0.5158, 0.8267], ["O", 0.9338, 0.0263, 0.4589], ["Al", 0.2429, 0.6428, 0.2597], ["O", 0.1439, 0.1064, 0.6113], ["O", 0.1515, 0.0493, 0.5234], ["Al", 0.0927, 0.9199, 0.578], ["O", 0.6641, 0.4344, 0.6589], ["Al", 0.3601, 0.4003, 0.4787], ["O", 0.4929, 0.1543, 0.4484], ["O", 0.7284, 0.7383, 0.4108], ["O", 0.4491, 0.5227, 0.6673], ["O", 0.3809, 0.4195, 0.3078], ["O", 0.5762, 0.1504, 0.2017], ["Al", 0.2736, 0.1765, 0.273], ["O", 0.6748, 0.2917, 0.7412], ["Al", 0.4982, 0.8259, 0.5949], ["O", 0.7106, 0.6636, 0.7992], ["O", 0.4539, 0.2293, 0.2802], ["Al", 0.3265, 0.8707, 0.3329], ["Al", 0.2932, 0.8195, 0.5381], ["Al", 0.7733, 0.3824, 0.6235], ["O", 0.6891, 0.7311, 0.6665], ["Al", 0.7947, 0.8775, 0.629], ["O", 0.2748, 0.0512, 0.7917], ["Al", 0.7077, 0.6096, 0.4588], ["Al", 0.2755, 0.4216, 0.2594], ["Al", 0.2704, 0.7858, 0.6628], ["O", 0.6393, 0.5834, 0.5788], ["O", 0.7026, 0.0204, 0.4379], ["O", 0.2758, 0.8923, 0.7122], ["O", 0.1501, 0.3309, 0.6748], ["Al", 0.1236, 0.4667, 0.4414], ["O", 0.4314, 0.9414, 0.5805], ["Al", 0.0703, 0.5687, 0.8028], ["O", 0.098, 0.587, 0.4048], ["O", 0.1493, 0.4652, 0.2809], ["Al", 0.8753, 0.1568, 0.4656], ["O", 0.2306, 0.2677, 0.2312], ["O", 0.7675, 0.1351, 0.7308], ["Al", 0.324, 0.4207, 0.7152], ["O", 0.8678, 0.2033, 0.5254], ["O", 0.7535, 0.1892, 0.8282], ["Al", 0.5151, 0.7029, 0.6958], ["O", 0.2487, 0.2531, 0.4415], ["O", 0.6713, 0.2117, 0.6081], ["Al", 0.8507, 0.3191, 0.725], ["O", 0.421, 0.9607, 0.3855], ["O", 0.845, 0.6609, 0.5063], ["O", 0.039, 0.5155, 0.5003], ["O", 0.5007, 0.7378, 0.8281], ["O", 0.6818, 0.2533, 0.3876], ["Al", 0.2614, 0.02, 0.6765], ["Al", 0.0862, 0.4411, 0.6477], ["Al", 0.2662, 0.1984, 0.5626], ["O", 0.1118, 0.7759, 0.5483], ["O", 0.6793, 0.6168, 0.3113], ["Al", 0.3319, 0.9911, 0.4381], ["O", 0.4894, 0.985, 0.7843], ["Al", 0.8231, 0.5897, 0.2934], ["Al", 0.2648, 0.1807, 0.762], ["O", 0.9049, 0.8481, 0.5871], ["O", 0.2675, 0.6925, 0.3234], ["O", 0.2162, 0.4353, 0.3818], ["O", 0.194, 0.8963, 0.6286], ["O", 0.8938, 0.0203, 0.6717], ["Al", 0.9215, 0.539, 0.3906], ["O", 0.213, 0.7645, 0.2322], ["Al", 0.6107, 0.559, 0.64], ["Al", 0.7866, 0.9884, 0.7269], ["Al", 0.3399, 0.6556, 0.7965], ["O", 0.8199, 0.707, 0.8897], ["O", 0.9333, 0.9191, 0.3483], ["O", 0.4139, 0.1898, 0.5662], ["O", 0.1708, 0.0049, 0.241], ["O", 0.7081, 0.4094, 0.3003], ["Al", 0.1084, 0.8247, 0.2591], ["O", 0.4815, 0.3533, 0.3757], ["Al", 0.5487, 0.2968, 0.7004], ["Al", 0.1015, 0.3414, 0.8045], ["O", 0.6687, 0.4037, 0.8566], ["O", 0.9379, 0.6983, 0.251], ["H", 0.6562, 0.1435, 0.1917], ["H", 0.1418, 0.0272, 0.2103], ["H", 0.4193, 0.6334, 0.201], ["H", 0.3624, 0.9004, 0.2503], ["H", 0.9729, 0.4493, 0.9171], ["H", 0.7804, 0.8719, 0.8868], ["H", 0.8504, 0.6864, 0.92], ["H", 0.5119, 0.7796, 0.8602]]}, "structure_after_r2scan": {"lattice_angstrom": [[11.0, 0.0, 0.0], [-5.5, 9.526, 0.0], [0.0, 0.0, 27.173]], "sites_fractional": [["Mo", 0.1384, 0.7136, 0.0537], ["S", 0.8028, 0.3809, 0.9963], ["S", 0.8025, 0.3783, 0.111], ["Mo", 0.3047, 0.0471, 0.053], ["S", 0.9715, 0.7125, 0.9968], ["S", 0.9716, 0.7136, 0.1113], ["Mo", 0.1373, 0.2135, 0.0531], ["S", 0.8054, 0.8792, 0.9953], ["S", 0.804, 0.88, 0.1103], ["Mo", 0.3036, 0.5458, 0.0527], ["S", 0.9717, 0.214, 0.9952], ["S", 0.9702, 0.2125, 0.1105], ["Mo", 0.4704, 0.8796, 0.0525], ["S", 0.1365, 0.5466, 0.9958], ["S", 0.1374, 0.5457, 0.1108], ["Mo", 0.4704, 0.3802, 0.0523], ["S", 0.1371, 0.0464, 0.9957], ["S", 0.1381, 0.0471, 0.1108], ["Mo", 0.6379, 0.7131, 0.0527], ["S", 0.3031, 0.3794, 0.9951], ["S", 0.3044, 0.3802, 0.1102], ["Mo", 0.8054, 0.0465, 0.0522], ["S", 0.4708, 0.7126, 0.9952], ["S", 0.4707, 0.7129, 0.1101], ["Mo", 0.6364, 0.2135, 0.0527], ["S", 0.3035, 0.8797, 0.9955], ["S", 0.3059, 0.8813, 0.1106], ["Mo", 0.8035, 0.5463, 0.0539], ["S", 0.4702, 0.2131, 0.9949], ["S", 0.4704, 0.2152, 0.1098], ["Mo", 0.9711, 0.8799, 0.0534], ["S", 0.6386, 0.5468, 0.9953], ["S", 0.6359, 0.5462, 0.1106], ["Mo", 0.9696, 0.3792, 0.0532], ["S", 0.6376, 0.0469, 0.9948], ["S", 0.6391, 0.0458, 0.1087], ["Al", 0.5431, 0.1274, 0.2616], ["O", 0.1625, 0.6001, 0.6647], ["Al", 0.4974, 0.1115, 0.6026], ["O", 0.673, 0.8599, 0.5905], ["O", 0.3488, 0.6801, 0.561], ["Al", 0.5939, 0.0739, 0.4131], ["O", 0.0014, 0.3922, 0.7671], ["O", 0.8432, 0.9713, 0.7879], ["Al", 0.8501, 0.0754, 0.8404], ["Al", 0.7687, 0.2921, 0.3254], ["Al", 0.1206, 0.0689, 0.4629], ["Al", 0.3014, 0.321, 0.3691], ["Al", 0.7751, 0.5786, 0.8445], ["O", 0.4445, 0.7784, 0.6593], ["Al", 0.1127, 0.9747, 0.3571], ["O", 0.4443, 0.1305, 0.6669], ["O", 0.3618, 0.5892, 0.2296], ["Al", 0.6457, 0.1236, 0.7777], ["Al", 0.0832, 0.1338, 0.6663], ["O", 0.9084, 0.6513, 0.3534], ["Al", 0.7578, 0.8732, 0.4495], ["O", 0.1043, 0.4079, 0.584], ["O", 0.0218, 0.1947, 0.8461], ["O", 0.94, 0.4225, 0.3412], ["O", 0.9806, 0.2928, 0.4349], ["Al", 0.6898, 0.795, 0.8046], ["O", 0.9196, 0.5373, 0.8258], ["O", 0.1707, 0.0795, 0.7078], ["O", 0.69, 0.7491, 0.497], ["O", 0.9064, 0.3677, 0.6662], ["O", 0.2333, 0.7257, 0.7937], ["O", 0.3764, 0.5826, 0.7429], ["O", 0.5393, 0.443, 0.4658], ["O", 0.2766, 0.4948, 0.4805], ["O", 0.6306, 0.8203, 0.7408], ["Al", 0.5461, 0.4063, 0.3139], ["O", 0.9262, 0.3569, 0.8984], ["O", 0.1757, 0.9782, 0.4206], ["Al", 0.9535, 0.3617, 0.5446], ["O", 0.2109, 0.1519, 0.3361], ["Al", 0.5881, 0.3241, 0.4214], ["Al", 0.9718, 0.6043, 0.5291], ["Al", 0.2592, 0.4961, 0.5461], ["Al", 0.7619, 0.7146, 0.5484], ["O", 0.7657, 0.4804, 0.4272], ["O", 0.8836, 0.4638, 0.5741], ["Al", 0.8074, 0.7402, 0.355], ["O", 0.742, 0.9061, 0.8695], ["O", 0.2153, 0.2985, 0.7692], ["O", 0.3278, 0.867, 0.4819], ["O", 0.3089, 0.3581, 0.5443], ["O", 0.4194, 0.3079, 0.7306], ["O", 0.4311, 0.947, 0.2827], ["Al", 0.1355, 0.5005, 0.3459], ["Al", 0.3174, 0.9117, 0.7776], ["O", 0.6996, 0.1568, 0.2859], ["Al", 0.8066, 0.3557, 0.8576], ["O", 0.1788, 0.8815, 0.3227], ["O", 0.1973, 0.5048, 0.8281], ["O", 0.9365, 0.0154, 0.4605], ["Al", 0.2446, 0.6345, 0.2605], ["O", 0.1429, 0.0951, 0.612], ["O", 0.155, 0.0384, 0.5244], ["Al", 0.0955, 0.9096, 0.5798], ["O", 0.6662, 0.4229, 0.6605], ["Al", 0.3628, 0.3904, 0.4795], ["O", 0.4993, 0.1467, 0.4486], ["O", 0.7326, 0.7276, 0.4125], ["O", 0.45, 0.511, 0.6683], ["O", 0.3848, 0.4149, 0.3083], ["O", 0.5184, 0.1087, 0.1988], ["Al", 0.2772, 0.1695, 0.2726], ["O", 0.6783, 0.2813, 0.7431], ["Al", 0.5008, 0.8156, 0.5967], ["O", 0.7138, 0.6534, 0.8024], ["O", 0.4568, 0.2232, 0.2812], ["Al", 0.3264, 0.8601, 0.3349], ["Al", 0.2961, 0.8103, 0.5402], ["Al", 0.7759, 0.3721, 0.6249], ["O", 0.6917, 0.7177, 0.6679], ["Al", 0.7974, 0.8645, 0.6306], ["O", 0.2776, 0.0404, 0.7927], ["Al", 0.7105, 0.5971, 0.4596], ["Al", 0.2803, 0.4157, 0.2592], ["Al", 0.2732, 0.7739, 0.6647], ["O", 0.643, 0.5704, 0.5801], ["O", 0.7057, 0.0098, 0.4388], ["O", 0.2795, 0.8808, 0.7139], ["O", 0.1514, 0.319, 0.6762], ["Al", 0.127, 0.4566, 0.4421], ["O", 0.4337, 0.9308, 0.5829], ["Al", 0.075, 0.5579, 0.8042], ["O", 0.0978, 0.5741, 0.4054], ["O", 0.1528, 0.4567, 0.2811], ["Al", 0.8785, 0.146, 0.4667], ["O", 0.237, 0.2626, 0.231], ["O", 0.7716, 0.1248, 0.7324], ["Al", 0.3263, 0.4097, 0.7167], ["O", 0.8688, 0.1923, 0.5263], ["O", 0.7586, 0.1804, 0.8299], ["Al", 0.5182, 0.6911, 0.6974], ["O", 0.2507, 0.243, 0.4427], ["O", 0.6743, 0.2017, 0.6093], ["Al", 0.8542, 0.3087, 0.7266], ["O", 0.4227, 0.9484, 0.3875], ["O", 0.8476, 0.6469, 0.5069], ["O", 0.0435, 0.5049, 0.5018], ["O", 0.5048, 0.7283, 0.8299], ["O", 0.6797, 0.2366, 0.3835], ["Al", 0.2648, 0.0083, 0.6786], ["Al", 0.0884, 0.4295, 0.649], ["Al", 0.2672, 0.1881, 0.5641], ["O", 0.1145, 0.7657, 0.5497], ["O", 0.6831, 0.6132, 0.3123], ["Al", 0.3364, 0.9834, 0.4397], ["O", 0.4933, 0.9752, 0.7855], ["Al", 0.8261, 0.5854, 0.2937], ["Al", 0.2666, 0.1698, 0.7633], ["O", 0.9069, 0.8345, 0.5885], ["O", 0.2664, 0.6821, 0.3245], ["O", 0.2178, 0.4249, 0.3823], ["O", 0.196, 0.8858, 0.6305], ["O", 0.8963, 0.0067, 0.6736], ["Al", 0.9224, 0.5274, 0.3901], ["O", 0.2173, 0.7576, 0.2333], ["Al", 0.6117, 0.5461, 0.6411], ["Al", 0.7893, 0.9771, 0.7286], ["Al", 0.3442, 0.6451, 0.7983], ["O", 0.8381, 0.7111, 0.8898], ["O", 0.937, 0.9123, 0.3504], ["O", 0.4139, 0.1781, 0.5694], ["O", 0.1729, 0.9985, 0.241], ["O", 0.7107, 0.4061, 0.3008], ["Al", 0.1132, 0.8195, 0.2589], ["O", 0.4839, 0.3458, 0.3758], ["Al", 0.5519, 0.2863, 0.7025], ["Al", 0.1046, 0.3295, 0.8069], ["O", 0.6797, 0.4011, 0.8626], ["O", 0.9417, 0.6946, 0.2517], ["H", 0.5864, 0.0938, 0.1819], ["H", 0.1452, 0.0216, 0.2101], ["H", 0.4268, 0.6337, 0.203], ["H", 0.3738, 0.8932, 0.254], ["H", 0.9875, 0.4358, 0.9184], ["H", 0.786, 0.8616, 0.8881], ["H", 0.8923, 0.7094, 0.9172], ["H", 0.5144, 0.766, 0.8626]]}, "definitions": "The barrier for holes is the channel's valence edge less the insulator's, and that for electrons is the insulator's conduction edge less the channel's. By our own rule, the glass's valence edge passes over one filled level for every 20 anions, which in oxides usually puts it 0.2 to 0.7 eV under the highest, and with nitrogen can put it further. Its conduction edge passes over up to as many empty levels that are spread over fewer than ten atoms.", "run_times": ["r²SCAN and HSE06 on the channel in our DFT code, 2 runs (3 to 12 atoms): 8 to 30 s each on 16 vCPUs (AMD EPYC, Intel Xeon).", "melt, quench and vibrations of the glass with PET-MAD, 6 runs (125 atoms): 1,840 to 2,189 s each on 4 vCPUs (Intel Xeon).", "r²SCAN relaxation of the glass in our DFT code, 6 runs (125 atoms): 111 to 282 s each on 16 vCPUs (AMD EPYC, Intel Xeon).", "levels of the glass in our DFT code, once with HSE06 and twice with dielectric-dependent PBE0, 6 runs (125 atoms): 141 to 354 s each on 16 vCPUs (AMD EPYC, Intel Xeon).", "melt and quench of the film with PET-MAD, 16 runs (147 atoms): 1,291 to 2,036 s each on 4 vCPUs (AMD EPYC, Intel Xeon).", "relaxation of the sheet on the film with PET-MAD and D3, 16 runs (183 atoms): 588 to 956 s each on 4 vCPUs (AMD EPYC).", "r²SCAN+rVV10 relaxation of the stack in our DFT code, 16 runs (183 atoms): 47 to 216 s each on 16 vCPUs (AMD EPYC, Intel Xeon)."]}